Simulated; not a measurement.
{"material": "amorphous Ta₇₅N₂₅", "nominal_atomic_percent": {"N": 25, "Ta": 75}, "how_its_cells_were_made": "The learned potential PET-MAD-S 1.6 cooled 6 melts of about 100 atoms (starting temperature 4400 to 4500 K) at 97 to 890 K/ps, with its pressure corrected to DFT's, to 45% of their starting temperature, and then to 300 K in a few ps. VASP, in r²SCAN at one k-point, without spin, then relaxed each glass's atoms and volume at 0 K. Springs keep nitrogen atoms from pairing while a cell is hot, so a real melt might lose that nitrogen as gas. So fast a quench leaves more disorder than a real glass has, and the composition may really crystallise or unmix.", "cell": "Number 3 of 6. One cell's values scatter about the glass's.", "atoms_in_the_cell": {"N": 25, "Ta": 75}, "structure": {"method": "A learned potential's quench, relaxed in r²SCAN by VASP.", "cubic_cell_side_angstrom": 11.516, "positions_angstrom": {"N": [[10.05, 5.41, 5.61], [4.06, 2.75, 8.95], [6.5, 9.76, 1.35], [1.67, 10.97, 5.04], [1.85, 1.1, 10.62], [1.41, 0.86, 2.2], [8.28, 0.16, 6.17], [7.84, 4.83, 3.36], [10.39, 4.93, 1.82], [6.27, 9.31, 8.17], [2.02, 6.97, 1.71], [0.91, 9.38, 8.58], [9.05, 7.0, 11.08], [6.61, 5.88, 8.29], [6.68, 1.08, 8.74], [8.48, 3.8, 10.2], [11.27, 3.3, 3.84], [10.41, 1.28, 2.73], [5.92, 9.95, 5.25], [2.94, 4.96, 9.55], [4.24, 5.66, 1.63], [8.95, 9.2, 6.78], [4.76, 1.16, 3.96], [9.52, 10.27, 3.8], [4.37, 6.98, 6.45]], "Ta": [[3.04, 3.81, 7.42], [5.61, 5.27, 6.54], [4.63, 10.31, 7.05], [10.13, 6.7, 9.23], [0.8, 2.34, 7.35], [5.47, 7.94, 5.06], [11.03, 5.5, 3.78], [0.77, 10.76, 10.24], [8.55, 5.16, 7.05], [3.13, 6.38, 11.23], [2.78, 9.15, 5.27], [8.98, 0.84, 4.34], [10.39, 8.53, 0.21], [7.75, 10.77, 7.94], [9.36, 10.84, 10.61], [11.36, 1.82, 10.34], [4.57, 3.59, 1.14], [1.1, 7.71, 3.65], [3.19, 0.92, 5.56], [11.45, 11.05, 1.46], [7.28, 3.49, 4.91], [2.96, 5.96, 5.17], [1.78, 8.87, 0.73], [6.78, 8.08, 2.53], [8.41, 10.32, 1.99], [10.27, 0.63, 7.33], [3.17, 6.61, 8.08], [3.85, 7.59, 2.64], [3.02, 9.34, 9.44], [11.21, 9.97, 4.98], [2.27, 10.51, 2.96], [9.95, 3.61, 8.66], [6.23, 0.52, 5.3], [8.56, 6.11, 1.54], [7.97, 9.53, 5.01], [7.56, 8.57, 11.11], [5.03, 4.76, 9.52], [5.5, 10.81, 9.65], [5.29, 1.96, 7.43], [9.92, 8.22, 3.04], [5.43, 7.78, 9.43], [0.41, 1.02, 4.29], [8.25, 1.73, 9.94], [4.52, 3.32, 4.72], [10.1, 7.5, 6.03], [7.78, 5.72, 9.97], [1.65, 3.44, 4.81], [3.31, 0.08, 0.18], [0.92, 7.75, 9.89], [3.24, 1.76, 2.7], [2.98, 0.86, 8.74], [0.37, 5.23, 6.92], [9.29, 3.4, 2.86], [7.66, 7.76, 7.66], [10.31, 9.36, 8.35], [2.69, 3.01, 10.61], [5.12, 10.53, 3.19], [10.06, 3.9, 0.02], [7.98, 2.09, 7.13], [7.97, 6.52, 4.61], [5.39, 2.01, 10.34], [10.24, 3.22, 5.65], [7.18, 3.61, 0.36], [0.84, 4.83, 9.74], [6.39, 0.17, 0.62], [4.72, 9.12, 0.41], [0.3, 6.15, 0.98], [5.82, 6.31, 0.45], [9.17, 1.35, 1.09], [0.44, 2.71, 1.97], [2.49, 4.95, 2.52], [6.48, 1.85, 2.75], [1.0, 7.94, 7.0], [5.77, 5.36, 3.19], [1.28, 10.86, 7.16]]}}, "density": {"method": "The volume that VASP's r²SCAN gave after the learned potential's quench.", "known_error": "Against 31 measured amorphous metals it was 3% high on average, and its root-mean-square error in a change was 9%.", "g_per_cm3": 15.1}, "resistivity": {"method": "Calculated by the Kubo–Greenwood formula, in r²SCAN without spin, by our plane-wave PAW DFT code, at 500 eV on a shifted 3×3×3 mesh. The formula's delta function is broadened to a half-width of 0.1 eV at 1/e of its height. The conductivity is averaged over the axes. The structure is VASP's relaxed one, with no thermal motion, so the temperature enters only by the Fermi function. Spin–orbit coupling, localisation beyond the cell, and a real sample's impurities, voids and surfaces are left out.", "known_error": "It narrowly missed our bar on 93 measured amorphous metals with under 40% of Mn, Fe and Co. It was about 10% low on average, and the root-mean-square error of the logarithm was 26% (32% among films), against 53% for one constant. By a split made afterwards, the 71 that are based on transition metals give 21% against 28%, with 83% of clearly different pairs in the right order, where our bar is 85%. All ten that measure over 300 µΩ cm came out at 0.4 to 0.7 of that. Only one of the 93 held nitrogen, and none was a boride or phosphide of an early transition metal.", "at_300_k_microohm_cm": 192.0, "at_other_broadenings_microohm_cm": {"0.05 eV": 195.0, "0.2 eV": 190.0, "0.4 eV": 185.0}, "notes_on_the_results": {"cautions": ["Among the checked alloys that were calculated at 100 to 200 µΩ cm, one constant did as well as this method (22%), so a small difference from another such alloy may not be real."]}}, "density_of_states": {"method": "Our sums over the same levels, in r²SCAN without spin, by our plane-wave PAW DFT code, each broadened by exp(−x²/s²) with s = 0.15 eV, and counting both spins.", "known_error": "It wasn't checked against measurements. A measured Sommerfeld coefficient is larger than the bare one, by the electrons' coupling to vibrations and spins.", "at_the_fermi_level_per_ev_and_atom": 0.53}, "run_times": ["r²SCAN ground state and Kubo–Greenwood sums in our DFT code (100 atoms): 217 s on 16 vCPUs (AMD EPYC)."]}